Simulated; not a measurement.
{"formula": "Ba2Pt6GaP", "space_group": "R-3m", "property": "optical response and colour of a metal", "method": {"name": "r²SCAN", "program": "dft", "known_error": "In our tests on 21 metals, its reflectance near 633 nm missed the measured one by 4 percentage points in the median, but by 19 to 28 in copper, TiN and AuAl₂, and in an earlier test by 38 in VN."}, "notes": ["The spectrum is that of independent particles, without local fields or spin–orbit coupling. The free electrons' damping isn't calculated, but taken as 0.1 eV. The transitions between bands are smeared by 0.1 eV, and their lifetimes, which would smooth peaks and dips, are left out.", "A reflectance is a flat surface's at normal incidence, and the colour is that of its mirror reflection in daylight. They and ε are means over polarisations. The film is free-standing and has that mean ε, and the sunlight is AM1.5G. The sphere is far smaller than the wavelength, and a value for a range is a mean over photon energy.", "The lowest plasmon is taken as the first energy at which ε₁ rises through zero with an ε₂ under 2, or under 5 if that zero is sharp. The strongest peak of energy loss can lie far higher. Over 8 eV ε₁ often grazes zero, so the plasmon can be many eV wide, and another zero could have counted. Its energy hasn't been tested against measurement."], "values": {"unscreened_plasma_energy_of_free_electrons_eV": 2.15, "least_unscreened_plasma_energy_over_polarisations_eV": 1.18, "polarisation_of_plasmon_and_onset": "across c", "lowest_plasmon_eV": 11.36, "interband_onset_eV": null, "reflectance_percent": {"450 nm": 49, "550 nm": 51, "633 nm": 48, "650 nm": 48}, "permittivity_at_633_nm": {"ε1": 7.0, "ε2": 17}, "interband_ε2": {"0.5 eV": 66, "0.75 eV": 42, "1 eV": 22, "1.25 eV": 20, "1.5 eV": 14, "2 eV": 18, "3 eV": 13, "5 eV": 5.2}, "colour_CIELAB": {"L*": 76, "a*": -2, "b*": 2, "C*": 2}, "sunlight_absorbed_by_an_opaque_piece_percent": 48, "daylight_through_a_10_nm_film_percent": 25, "width_of_hyperbolic_range_eV": 0.0, "absorption_of_a_small_sphere_in_water_um2_per_um3": {"400 to 700 nm": 15, "700 to 1350 nm": 5.6}, "mean_interband_ε2_from_800_to_2500_nm": 31}, "structure": {"cell": {"a": 6.523, "c": 17.174}, "sites": [["Ba", "6c", 0, 0, 0.2896], ["Pt", "18h", 0.139, 0.861, 0.1164], ["Ga", "3a", 0, 0, 0], ["P", "3b", 0, 0, 0.5]], "relaxed_in": "r²SCAN", "starting_structure": "a calculated one from the Alexandria database"}, "ground_state": {"method": "r²SCAN", "program": "dft", "energy_above_hull_meV_per_atom": 19, "magnetic_order": "none"}, "notes_on_the_results": {"notes": ["The free electrons' plasma energy is 2.15 eV (2.5 across c and 1.2 along c). The plasmon is given for light polarised across c, where the crystal conducts best. That polarisation's ε₁ first rises through zero at 0.37 eV, but with an ε₂ of 92 that is too damped to count as a plasmon. The lowest zero that is sharp, or has little loss, is the plasmon at 11.36 eV.", "Up to 8 eV, the mean ε₂ of the transitions between bands has a local peak of 19 at 2.1 eV. For light polarised across c, the ε₂ of the transitions between bands is already over 1 at 0.3 eV, the lowest energy that is looked at, so no onset is given. A clear window, in which it stays under 1 just above the plasmon, is looked for only where the plasmon lies under 5 eV.", "The absorption of a small sphere of it in water has no strong, clear peak between 0.5 and 5 eV, but rises to 62 μm² per μm³ by 5 eV. The sphere's plasmon needs ε₁ near −3.5 and a small ε₂.", "From 2.20 eV to 3.27 eV, ε₁ is negative for one polarisation and positive for another, and that is the widest of several such stretches. But to count as hyperbolic it has to be larger in size than ε₂ in both, and no such range is 0.05 eV wide. Within that stretch it comes nearest at 2.96 eV, where ε is −3.4 + 12i across c and 4.5 + 17i along c."]}, "run_times": {"this_property": ["r²SCAN single point with independent-particle optics (10 atoms, 7×7×7 k-mesh, 176 bands, k·p interpolation between the k-points): 1.7 min on 4 vCPUs (AMD EPYC)."]}}